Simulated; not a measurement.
{"formula": "Cu3(C10H6O6S2)(C2H3O2)2(OH)2·4H2O", "space_group": "P-1", "property": "a calculation that gave no result", "of": {"calculation": "magnetocrystalline anisotropy", "settings": {"functional": "r2SCAN", "self-consistent": false}}, "method": {"name": "magnetocrystalline anisotropy, for the crystal as relaxed in r²SCAN+rVV10", "program": "dft"}, "notes": ["The remaining notes are on the crystal's structure and ground state.", "r²SCAN binds monovalent Cu in oxides too weakly against divalent Cu and the metal, by about 0.1 eV for each Cu atom in our test against measurement. So it makes Cu₂O unstable against CuO and Cu, though the real one is stable.", "Without a U, the gap in r²SCAN+rVV10 of a compound with moments on an open d shell can be several times too narrow.", "r²SCAN+rVV10 can choose the wrong magnetic order, or give one to a crystal that really has none."], "structure": {"cell": {"a": 5.564, "b": 8.831, "c": 11.971, "alpha": 86.23, "beta": 75.62, "gamma": 78.02}, "sites": [["Cu", "1a", 0, 0, 0], ["Cu", "2i", 0.4456, 0.0932, 0.1069], ["H", "2i", 0.0353, 0.9978, 0.3677], ["H", "2i", 0.0476, 0.3172, 0.1681], ["H", "2i", 0.0915, 0.2335, 0.5021], ["H", "2i", 0.1119, 0.2777, 0.7026], ["H", "2i", 0.1497, 0.8131, 0.6287], ["H", "2i", 0.2473, 0.6902, 0.9556], ["H", "2i", 0.299, 0.9664, 0.5647], ["H", "2i", 0.2839, 0.7037, 0.0804], ["H", "2i", 0.2895, 0.182, 0.9271], ["H", "2i", 0.2918, 0.384, 0.1617], ["H", "2i", 0.3292, 0.3623, 0.3396], ["C", "2i", 0.1512, 0.9358, 0.6356], ["C", "2i", 0.206, 0.954, 0.7503], ["C", "2i", 0.2079, 0.3107, 0.5171], ["C", "2i", 0.2205, 0.3339, 0.6302], ["C", "2i", 0.3406, 0.3846, 0.4255], ["C", "2i", 0.3686, 0.4313, 0.6495], ["C", "2i", 0.4917, 0.4876, 0.4426], ["O", "2i", 0.0168, 0.9786, 0.8359], ["O", "2i", 0.2128, 0.3582, 0.8655], ["O", "2i", 0.2266, 0.2886, 0.1712], ["O", "2i", 0.2618, 0.6236, 0.8174], ["O", "2i", 0.2697, 0.7616, 0.0092], ["O", "2i", 0.3104, 0.084, 0.9712], ["O", "2i", 0.3657, 0.5768, 0.1954], ["O", "2i", 0.4349, 0.9389, 0.7537], ["S", "2i", 0.3704, 0.4579, 0.7948]], "relaxed_in": "r²SCAN+rVV10", "starting_structure": "a measured one from the Crystallography Open Database"}, "ground_state": {"method": "r²SCAN+rVV10", "program": "dft", "energy_above_hull_meV_per_atom": 164, "magnetic_order": "antiferromagnetic"}, "notes_on_the_results": {"notes": ["The anisotropy is not settled, since second variation couldn't be solved, and self-consistent runs alone aren't made for an order of so low a symmetry. The finest k-mesh has 12 points, with a smearing of 0.05 eV."]}, "run_times": {"this_calculation": ["r²SCAN single point with force-theorem magnetic anisotropy, stopped by an error (114 atoms, 12 k-points, spin-polarised): 5.0 min on 16 vCPUs (AMD EPYC).", "r²SCAN single point (114 atoms, 12 k-points, spin-polarised): 82 s on 16 vCPUs (AMD EPYC).", "pymatgen, Ewald sums of magnetic dipoles: 1 s on 4 vCPUs (AMD EPYC).", "Together these used 1.7 vCPU-hours."]}}